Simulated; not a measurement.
{"formula": "AuSn2As3", "space_group": "Cc", "property": "Seebeck coefficient against doping and temperature", "of": {"carriers": "holes"}, "method": {"name": "Boltzmann equation at a constant relaxation time, on r²SCAN's bands with spin–orbit coupling and without rVV10", "program": "The DFT code and BoltzTraP2 26.3.1", "known_error": "In our tests on six undoped semimetals at 300 K, it had the wrong sign in four, and missed the measured coefficients by 9 to 177 μV/K. In later tests with the DFT code on ScAs and WSi₂, whose bands overlap by over 1 eV, it had the right signs, and missed their small coefficients by up to 7 μV/K. Our only test on a doped crystal whose bands overlap by over 0.1 eV in r²SCAN was Cu₃SbSe₄, which is really a semiconductor, and there it missed measured coefficients by up to 340 μV/K."}, "notes": ["BoltzTraP2 interpolated the bands from 755 k-points that symmetry leaves distinct, and misses further points near the edges by about 6 meV.", "Each mass is that of one parabolic band with as many holes and the same conductivity or Seebeck coefficient. Those are of the holes alone, and count the undoped crystal's own among them.", "The values without an axis are for grains of all orientations side by side. In so low a symmetry the axes are the conductivity's principal ones, which are found anew at each doping and temperature.", "While one sign of carrier conducts, the coefficient depends on how the relaxation time changes with energy, and not on its length. The second set of values has scattering in proportion to the density of states, which in doped crystals missed measurements by more, nearly always falling short, and sometimes had the wrong sign. Among undoped semimetals it had the measured sign in CoSi, NbP, NbAs, TaAs and ScAs, but on r²SCAN's bands not in Fe₂VAl.", "Doping only moves the Fermi level in the static crystal's bands, which is crude at 10²¹ per cm³. Phonon drag and polarons are left out, and whether the crystal can be so doped or so heated isn't calculated."], "caution": "Some of these results are doubtful; see the notes after them.", "values": {"net_doping_per_cm3": [1e+18, 1e+19, 1e+20, 1e+21], "seebeck_coefficient_microvolt_per_K": {"300 K": [-10, -10, -4, 29], "600 K": [-24, -22, -9, 50], "900 K": [-36, -34, -20, 59]}, "seebeck_coefficient_with_scattering_by_density_of_states_microvolt_per_K": {"300 K": [-21, -20, -13, 5], "600 K": [-37, -36, -31, 4], "900 K": [-43, -43, -40, -3]}, "seebeck_coefficient_by_axis_microvolt_per_K": {"best conducting": {"300 K": [1, 1, 4, 22], "600 K": [-5, -4, 5, 39], "900 K": [-13, -12, -1, 48]}, "second": {"300 K": [-23, -22, -16, 35], "600 K": [-44, -42, -29, 57], "900 K": [-56, -55, -41, 62]}, "third": {"300 K": [-26, -24, -11, 38], "600 K": [-47, -45, -23, 69], "900 K": [-62, -61, -39, 81]}}, "conductivity_over_relaxation_time_1e18_per_ohm_m_s": {"300 K": [33, 33, 32, 58], "600 K": [37, 37, 36, 58], "900 K": [44, 44, 42, 58]}, "conductivity_over_relaxation_time_by_axis_1e18_per_ohm_m_s": {"best conducting": {"300 K": [56, 56, 56, 93], "600 K": [59, 59, 59, 91], "900 K": [66, 66, 66, 91]}, "second": {"300 K": [27, 26, 24, 44], "600 K": [31, 30, 28, 44], "900 K": [37, 37, 35, 45]}, "third": {"300 K": [17, 17, 16, 39], "600 K": [21, 21, 20, 39], "900 K": [28, 28, 26, 40]}}, "undoped_seebeck_coefficient_microvolt_per_K": {"300 K": -10, "600 K": -24, "900 K": -36}, "undoped_seebeck_coefficient_with_scattering_by_density_of_states_microvolt_per_K": {"300 K": -21, "600 K": -37, "900 K": -43}, "undoped_seebeck_coefficient_by_axis_microvolt_per_K": {"best conducting": {"300 K": 1, "600 K": -5, "900 K": -13}, "second": {"300 K": -23, "600 K": -44, "900 K": -56}, "third": {"300 K": -26, "600 K": -47, "900 K": -63}}, "undoped_conductivity_over_relaxation_time_1e18_per_ohm_m_s": {"300 K": 33, "600 K": 37, "900 K": 44}, "undoped_conductivity_over_relaxation_time_by_axis_1e18_per_ohm_m_s": {"best conducting": {"300 K": 56, "600 K": 59, "900 K": 66}, "second": {"300 K": 27, "600 K": 31, "900 K": 37}, "third": {"300 K": 17, "600 K": 21, "900 K": 28}}, "undoped_carriers_of_each_sign_per_cm3": {"300 K": 1.3e+20, "600 K": 1.6e+20, "900 K": 2.1e+20}, "fermi_level_below_the_valence_band_top_eV": {"300 K": [0.14, 0.14, 0.17, 0.4], "600 K": [0.14, 0.14, 0.17, 0.38], "900 K": [0.13, 0.13, 0.16, 0.37]}, "conductivity_mass_in_electron_masses": {"300 K": [0.28, 0.28, 0.31, 0.48], "600 K": [0.32, 0.32, 0.34, 0.5], "900 K": [0.37, 0.38, 0.39, 0.52]}, "seebeck_mass_in_electron_masses": {"300 K": [0.61, 0.61, 0.63, 0.99], "600 K": [0.68, 0.68, 0.7, 0.97], "900 K": [0.76, 0.76, 0.78, 0.95]}, "highest_power_factor_over_relaxation_time_1e10_W_per_m_K2_s": {"300 K": 4.8, "600 K": 15, "900 K": 20}, "doping_at_that_power_factor_per_cm3": {"300 K": 1e+21, "600 K": 1e+21, "900 K": 1e+21}, "seebeck_coefficient_at_that_power_factor_microvolt_per_K": {"300 K": 29, "600 K": 50, "900 K": 59}, "overlap_of_these_bands_eV": 0.38}, "structure": {"cell": {"a": 7.327, "b": 12.757, "c": 7.386, "beta": 109.32}, "sites": [["Au", "4a", 0, 0.0886, 0], ["Sn", "4a", 0.0102, 0.248, 0.5214], ["Sn", "4a", 0.0296, 0.4201, 0.021], ["As", "4a", 0.3713, 0.0828, 0.1395], ["As", "4a", 0.3955, 0.2514, 0.6383], ["As", "4a", 0.4061, 0.4266, 0.1454]], "relaxed_in": "r²SCAN+rVV10", "starting_structure": "a calculated one from the Alexandria database"}, "ground_state": {"method": "r²SCAN+rVV10", "program": "dft", "energy_above_hull_meV_per_atom": 58, "magnetic_order": "none"}, "notes_on_the_results": {"notes": ["The undoped crystal's own electrons and holes change the coefficient by 10 μV/K or more up to 10²⁰ per cm³ at 300 K, up to 10²⁰ at 600 K and up to 10²¹ at 900 K, and the second set's often at heavier doping and lower temperature too. Those values, of which some even have their sign reversed, hang on the overlap, and on giving electrons and holes the same relaxation time. r²SCAN can close a real gap. HSE06 gives these bands no gap.", "The bands have an overlap of 0.38 eV, against an overlap of 0.33 eV without spin–orbit coupling. A narrow gap or an overlap can change much with the method, and these results with it.", "Within 0.3 eV of their top, the valence bands have maxima at a point near k = (0.13, 0.13, −0.03) (4 valleys, in one spin–orbit branch) and at a point near k = (0, 0.17, 0) (2 valleys, in one spin–orbit branch, 0.24 eV lower). Here k is in the reciprocal axes of the conventional cell. Valleys with a barrier of under 15 meV between them count as one. Where the coupling parts the spins, a valley that is named for a point may lie beside it.", "If the real crystal has a gap, even HSE06 may leave it too narrow or closed, since the structure was relaxed without one, which can move the bonds that set it.", "The undoped values hang on the overlap, and the coefficient above all on the assumption that electrons and holes have the same relaxation time.", "The highest power factor is sought among the dopings of 10¹⁷ to 10²¹ per cm³ that give the coefficient the carriers' own sign, and leave the Fermi level within 0.5 eV of the overlap. At 300, 600 and 900 K it is still rising at one of those limits. At 300, 600 and 900 K its coefficient is under 100 μV/K in size, so the carriers' own conduction of heat would leave a poor thermoelectric."]}, "run_times": {"this_property": ["r²SCAN single point (12 atoms, 30 k-points): 29 s on 4 vCPUs (Intel Xeon).", "r²SCAN single point (12 atoms, 288 k-points): 28 s on 16 vCPUs (Intel Xeon).", "r²SCAN single point with band energies, 3 runs (12 atoms, 135 k-points): from 11 s (bands at 10 k-points) to 27 s (bands at 241 k-points) on 16 vCPUs, summing to 61 s.", "r²SCAN+SOC single point with band energies, 7 runs (12 atoms, 192 k-points): from 2.1 min (bands at 39 k-points) to 4.1 min (bands at 130 k-points) on 16 vCPUs (Intel Xeon), summing to 21 min.", "BoltzTraP2, band interpolation and Boltzmann transport (12 atoms, 18 bands, 755 irreducible k-points): 37 s on 4 vCPUs (Intel Xeon).", "BoltzTraP2, band interpolation and search for valleys (12 atoms, 18 bands, 755 irreducible k-points): 24 s on 4 vCPUs (Intel Xeon).", "Together these used 6.0 vCPU-hours."]}}